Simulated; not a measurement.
{"fragment": "Al(C2H5)Br2", "formula": "AlC2H5Br2", "face": "Al₃Ta(110)", "about": "Part of a network of reactions for the thermal atomic layer deposition of Al3Ta on itself. The slab was cut from the crystal at rev-vdW-DF2's lattice (a = 3.846, c = 8.550 Å), and is 8.1 Å thick, with its lowest 57% of atoms held and Al outermost. In rev-vdW-DF2 it had the lowest surface energy of 23 endings of 9 low-index faces that aren't polar, each in its smallest cell, at chemical potentials midway between those of the film's equilibria with its two neighbouring solids. In rev-vdW-DF2's tests of this slab with Cl, CO and an adatom, a finer k-mesh than the energies' moved an energy of adsorption by up to 0.01 eV (0.7%), a wider cell (where the site was the same) by 0.01 eV (0.6%), and more held layers by 0.04 eV (2.3%), where the percentages are of those energies' mean size.", "method": "Plane-wave PAW DFT. rev-vdW-DF2 made the structures and vibrations, from starts that learned potentials proposed, and r²SCAN+rVV10, optB88-vdW and RPBE are single points on those structures. optB88-vdW is close kin to rev-vdW-DF2, so their agreement shows little, and RPBE has no dispersion, so it binds large fragments too weakly. A star marks what is adsorbed. Each fragment is alone in its cell on a clean face, where a film that grows is crowded and rough. Energies are electronic, with no zero-point energy unless they say so. The slab is Al66Ta18, with its lowest 48 atoms held, in a cell of 1.40 nm² by 25 Å, with a dipole correction. Its k-mesh is 2×2 shifted for structures and 3×3 for energies, which are extrapolated from a Gaussian smearing of 0.2 eV. Each energy had a search for lower electronic states. rev-vdW-DF2's also tested for a magnet, and the other methods have spin only where it found one. Free molecules and solids were relaxed in rev-vdW-DF2 too, in cells and meshes of their own, and each method has one cutoff for them and the slab. Atoms count as bonded within 1.22 times the sum of their covalent radii plus 0.1 Å, and hollows of different stacking aren't told apart. Wavenumbers are with the slab held still, so by the reduced mass the stretch of a bond to one of its atoms is too low, by up to about half where that atom is much the lighter.", "search": "The learned potential PET-MAD relaxed 112 starts, which were made by docking it at random sites. It then tried 96 changes to the lowest. Another learned potential relaxed 144 more starts. DFT relaxed 5 of the proposed structures.", "known_errors": ["Against 9 binding energies of H, O and small molecules on Ru, Rh and Ir, derived from measurements, the mean absolute error was 0.33 eV (29% of the mean size) in rev-vdW-DF2, 0.49 (43%) in r²SCAN+rVV10, 0.33 (29%) in optB88-vdW and 0.29 (25%) in RPBE. In rev-vdW-DF2, all of them were too strong. RPBE's error is mostly that of NH₃ and two alkanes, which it binds too weakly or not at all. In rev-vdW-DF2, 7 differences between them of over 0.2 eV (0.61 on average) were 25% off, and 100% had the right sign. So rev-vdW-DF2 missed our pass mark (0.2 eV and 25%, with differences under 50% off and 85% right in sign). Trends between faces are barely tested. No measured case had a halogen, a precursor or a large ligand, or was on Mo or a compound.", "In all 26 whole reactions that were checked against tabulated enthalpies (of metal halides, carbonyls and RuO₄), all four methods put the way from the gaseous precursor to the film too far uphill, by a mean 1.6 to 1.9 eV a molecule (47% to 57% of the mean size). Their spread doesn't show this error, and how it's shared among the steps is unknown.", "A random 75 early fragments were searched again, about three times as hard and from another seed. In rev-vdW-DF2 that found a state over 0.1 eV lower (3% of a mean formation energy) in 6 of them, by at most 0.8 eV. The larger ones among them had had about 50 to 65 starts on PET-MAD, where later ones have 112."], "first_starts_that_became_something_else_on_PET-MAD": {"Al(C2H5)Br* + Br*": 1}, "adsorption_energy_eV": {"reaction": "Al(C2H5)Br2(g) → Al(C2H5)Br2*", "rev-vdW-DF2": -2.15, "r²SCAN+rVV10": -2.28, "optB88-vdW": -2.14, "RPBE": -1.17, "range": "1.11 eV, 57% of their mean size (0.14 eV without RPBE)", "signs": "agree"}, "formation_energy_eV": {"reaction": "Al(solid) + 2 HBr(g) + 2 CH4(g) → Al(C2H5)Br2* + 2.5 H2(g)", "rev-vdW-DF2": -2.89, "r²SCAN+rVV10": -2.95, "optB88-vdW": -3.13, "RPBE": -1.67, "range": "1.46 eV, 55% of their mean size (0.24 eV without RPBE)", "signs": "agree"}, "desorption": {"about": "Whole, by detailed balance with an ideal gas, assuming that every collision sticks with no barrier, on 15 sites a nm². It may react sooner. The adsorbate's atoms vibrate harmonically on a rigid slab, with imaginary modes and those under 50 cm⁻¹ raised to that, which understates the entropy of what is loosely bound.", "°C": [200, 300, 400], "rev-vdW-DF2_zero_point_change_on_adsorbing_eV": -0.0, "free_energy_of_adsorption_at_10_Pa_eV": {"rev-vdW-DF2": [-0.77, -0.49, -0.22], "r²SCAN+rVV10": [-0.9, -0.62, -0.35], "optB88-vdW": [-0.76, -0.48, -0.21], "RPBE": [0.21, 0.49, 0.76]}, "log10_rate_constant_per_s": {"rev-vdW-DF2": [-4.4, -0.6, 2.0], "r²SCAN+rVV10": [-5.8, -1.8, 1.1], "optB88-vdW": [-4.4, -0.6, 2.1], "RPBE": [6.0, 8.0, 9.4], "range": [11.8, 9.8, 8.3], "range_without_RPBE": [1.4, 1.2, 1.0]}}, "in_rev-vdW-DF2": {"bonded": "Al to 4 Al and 1 Ta; Br to 1 Al (×2)", "bonds_to_the_slab_Å": {"Al1–Ta(s)": [2.8], "Al1–Al(s)": [3.0, 3.02, 3.04, 3.06], "Br2–Al(s)": [2.52], "Br3–Al(s)": [2.52]}, "own_bonds_Å": {"Al1–Br2": 2.57, "Al1–Br3": 2.58, "Al1–C4": 1.99, "C4–C7": 1.53}, "bader_charge_e": -0.85, "bader_charges_e": {"Al1": 1.48, "Br2": -0.81, "Br3": -0.81, "C4": -0.65, "C7": 0.04}, "work_function_eV": {"clean": 4.01, "with_it": 4.33}, "d_band_centre_of_the_bonded_atoms_when_clean_eV": 0.47, "largest_move_of_a_slab_atom_Å": 0.12, "wavenumbers_cm-1": "23 40 48 52 80 96 116 123 126 147 210 217 248 312 553 590 893 929 989 1161 1208 1361 1373 1443 1452 2877 2912 2926 2979 2997", "structure_Å": "Al1 0.00 0.00 1.60; Br2 1.32 -1.96 2.61; Br3 1.50 1.84 2.61; C4 -1.53 0.18 2.86; H5 -1.85 1.24 2.78; H6 -2.38 -0.41 2.46; C7 -1.27 -0.17 4.32; H8 -2.14 0.04 4.96; H9 -0.42 0.41 4.73; H10 -1.02 -1.23 4.44; Ta(s) 0.13 -0.01 -1.20; Al(s) -1.26 2.15 -0.07; Al(s) 1.53 -2.19 0.10; Al(s) 1.54 2.16 0.11; Al(s) -1.26 -2.18 -0.07"}, "run_times": ["a search for a fragment's poses with the learned potential PET-MAD (94 atoms): 696 s on 16 vCPUs (Intel Xeon).", "relaxations with a learned potential, and not DFT (94 atoms): 28 s on one shared H100.", "rev-vdW-DF2 relaxation of a slab, 6 runs (84 to 94 atoms): 35 to 444 s each on 16 vCPUs (AMD EPYC, Intel Xeon).", "rev-vdW-DF2 single point on a slab, with a search for lower electronic states, 3 runs (84 to 94 atoms): 18 to 412 s each on 16 vCPUs (AMD EPYC).", "r²SCAN+rVV10 single point on a slab, with a search for lower electronic states, 2 runs (84 to 94 atoms): 126 to 163 s each on 16 vCPUs (AMD EPYC).", "optB88-vdW single point on a slab, with a search for lower electronic states, 2 runs (84 to 94 atoms): 29 to 60 s each on 16 vCPUs (AMD EPYC, Intel Xeon).", "RPBE single point on a slab, with a search for lower electronic states, 2 runs (84 to 94 atoms): 28 to 126 s each on 16 vCPUs (AMD EPYC, Intel Xeon).", "rev-vdW-DF2 force constants of an adsorbate by finite differences in the DFT code, 2 runs (94 atoms): 1,016 to 1,343 s each on 16 vCPUs (Intel Xeon)."]}